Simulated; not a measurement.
{"formula": "Ba2ZnMoO6", "space_group": "Fm-3m", "property": "point defect", "of": {"defect": "N on O's site"}, "method": {"name": "DD-RSH-CAM supercell at one k-point, with the atoms held where r²SCAN left them after a search in PBEsol, and corrected for its size", "program": "VASP 6.6.1, with our DFT code for the band gap and the permittivities, and pydefect 0.10.1 for the correction", "known_error": "Four deep acceptors' levels were 0.4 to 1.2 eV deeper than measured."}, "notes": ["VASP then ran DD-RSH-CAM on six of the defect's structures and on the perfect cell, with the atoms held. Those are the states that were stable in r²SCAN or might become so, and the hybrid hasn't tested any other charge. The valence-band top is the perfect cell's highest level, moved by r²SCAN's step from its k-point to the true top, and the gap of 4.5 eV is DD-RSH-CAM's by our DFT code. DD-RSH-CAM's share of exact exchange falls from 100% at short range to 20% at long range, which is the inverse of the crystal's electronic permittivity, and is half way between at 0.3 Å. Where a band edge is made of d levels whose shell isn't full, DD-RSH-CAM's gap can be far too wide: by 1 to 3 eV in the monoxides from MnO to NiO (Liu et al., 2020, J. Phys.: Condens. Matter 32, 015502). In our tests it is 0.7 eV too wide in TiO₂, whose shell is empty, and in LiCoO₂, whose cobalt has no moment, it is 6.5 eV where HSE06 gives 4.2.", "The remaining notes are on the crystal's structure and ground state.", "The gap in r²SCAN is typically 20 to 30% too narrow, by our tests."], "caution": "Some of these results are doubtful; see the notes after them.", "structure": {"cell": {"a": 8.111}, "sites": [["Ba", "8c", 0.25, 0.25, 0.25], ["Zn", "4a", 0, 0, 0], ["Mo", "4b", 0.5, 0.5, 0.5], ["O", "24e", 0.2626, 0, 0]], "relaxed_in": "r²SCAN", "starting_structure": "a calculated one from the Materials Cloud three-dimensional crystals database, as copied in the data set Massive Atomic Diversity"}, "values": {"host_band_gap_eV": 4.5, "stable_charges": null, "transition_levels": [{"charges": "+3/+2", "above_valence_band_eV": 2.08, "below_conduction_band_eV": 2.43}, {"charges": "+2/-1", "above_valence_band_eV": null, "below_conduction_band_eV": null}]}, "ground_state": {"method": "r²SCAN", "program": "our DFT code", "energy_above_hull_meV_per_atom": 0, "magnetic_order": "none"}, "notes_on_the_results": {"notes": ["Charges from +3 to −1 were calculated, in a supercell of 60 atoms whose images lie 9.9 Å apart. There, at one mean-value k-point, away from Γ, VASP relaxed 18 defect structures with PBEsol, and then, with r²SCAN, the best at each charge that the defect held. A relaxation stops, often at its first step in the second functional, once it is predicted to gain under 4 meV more in the first or 8 meV in the second, and that gain is counted. One that runs out of steps may have up to 50 meV left. The size correction (after Kumagai and Oba) uses a static permittivity of 39.", "The study in r²SCAN has these doubts. The closed shell at a charge of +1 came out unstable beside a stable open one, from whose structure it wasn't started. So a lower form or spin of it may have been missed, and its energy and levels aren't settled. That charge may be the lowest in mid-gap, so the energy there isn't settled. The hybrid ran only on its structures, so a level beside a charge of +1 isn't settled here either.", "As the Fermi level rises through the gap, the defect's charge seems to go from +3 to +2, then −1. (+3/+2) lies 2.08 eV above the valence-band top and 2.43 eV below the conduction-band bottom. (+2/−1) isn't settled, and came out 2.40 eV above the valence-band top and 2.10 eV below the conduction-band bottom. It takes more than one electron at once (negative U), and there the charge +1 lies 0.39 eV higher and 0 lies 0.28 eV higher.", "Counting from the valence-band top, the study from r²SCAN's energies, in HSE06's gap of 3.6 eV, has (+3/+2) at 1.22 eV; (+2/−1) at 1.57 eV. That puts (+3/+2) 2.40 eV and (+2/−1) 2.05 eV below HSE06's conduction-band bottom. Not all of that study's levels are settled.", "At a charge of −1, it has 1 Mo at 1.77 Å and 1 Zn at 2.07 Å, where O had 1 Mo at 1.93 Å and 1 Zn at 2.13 Å. At a charge of +2, with one unpaired electron and 61% of the atoms' spin on one N, it has 1 O at 1.35 Å and 1 Zn at 2.09 Å, where O had 1 Mo at 1.93 Å and 1 Zn at 2.13 Å (of which 1 Mo is now 2.19 Å away), and one O atom has moved 1.6 Å towards the defect's site. At a charge of +3, it has 2 O at 1.37 to 1.56 Å and 1 Mo at 1.95 Å, where O had 1 Mo at 1.93 Å and 1 Zn at 2.13 Å (of which 1 Zn is now 3.51 Å away), and lies 1.6 Å off the site.", "At a charge of 0, DD-RSH-CAM leaves a force of 1.9 eV/Å, net of any in the perfect cell, on an atom of a localised state that misses being stable by 0.28 eV, so that state might gain up to some tenths of an eV by relaxing.", "No charge more positive than +3 was calculated, though it may reach one, so a level may be missing. Only the nearest neighbours are listed, so longer bonds may be left out."]}, "run_times": {"this_property": ["Our DFT code, r²SCAN DFPT permittivity and Born charges with their ground state (10 atoms, 5×5×5 k-mesh, further k-points of its own for the field's response): 23 s on 4 vCPUs (AMD EPYC).", "Our DFT code, RPA@r²SCAN dielectric matrix at one q-point with its ground state (10 atoms, 4 k-points, 1,197 empty bands, 150 eV screening cutoff): 13 s on 16 vCPUs (AMD EPYC).", "Our DFT code, DD-RSH-CAM single point (10 atoms, 4×4×4 k-mesh): 17 s on 16 vCPUs (AMD EPYC).", "Our DFT code, DD-RSH-CAM's screened stand-in single point with band energies (10 atoms, 4×4×4 k-mesh, bands at 2 k-points): 28 s on 16 vCPUs (AMD EPYC).", "Our DFT code, r²SCAN single point (10 atoms, 4×4×4 k-mesh): 4 s on 4 vCPUs (Intel Xeon 6975P-C).", "Our DFT code, HSE06 single point with band energies (10 atoms, 4×4×4 k-mesh, bands at 2 k-points): 24 s on 16 vCPUs (AMD EPYC).", "Our DFT code, r²SCAN single point with band energies (10 atoms, 5×5×5 k-mesh, bands at 4 k-points): 4 s on 4 vCPUs (AMD EPYC).", "Our DFT code, r²SCAN DFPT Γ-point phonons, permittivity and Born charges with their ground state (10 atoms, 5×5×5 k-mesh, further k-points of its own for the field's response): 19 s on 16 vCPUs (AMD EPYC).", "pydefect, finite-size charge corrections, 31 runs: 1 to 3 s each on 4 vCPUs, summing to 66 s.", "Its runs, timed or not, include those on the perfect crystal, and the semilocal search for the defect's structures."]}}